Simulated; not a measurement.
{"series": "A metal's adatom takes a ligand from the terrace and desorbs (the metal and its face: Al on Al(111); the atoms of that element that it already has: 1; its other ligands, which are O atoms: 0; the atoms of that element on the cell's terrace: 4)", "what_changes": "the element that it takes", "about": "These values are gathered from the members' own records, and the series may have further members that aren't given here. A pair of members is compared in the methods that have both. The methods disagree on it if two put it in opposite orders, each by more than any stated margin, and it's otherwise too close to tell if one is within that margin. Signs are counted likewise. A percentage is null where the mean size is within the margin. Agreement between methods doesn't show that they're right.", "quantities": [{"quantity": "the barrier to the ligand's uptake, from the lowest earlier minimum, in eV", "methods_and_checks": ["Plane-wave PAW DFT on slabs in the DFT code, with no zero-point terms. A learned potential proposed the structures, r²SCAN+rVV10 converged them, and any other method is a single point on those. This sort of step hasn't been checked against measurements. In a related check of 14 measured bonds of H, O, Cl and I atoms to metals, r²SCAN+rVV10 overbound by a mean 12% (28% in the four with a halogen), where RPBE erred by 5%. RPBE has no dispersion term, so can put a state that dispersion binds, as it does a large adsorbed molecule, far too high. The methods' agreement is therefore also counted without it. Each member's path starts from just one arrangement. So a difference of several tenths of an eV, or as much as a barrier itself, may only reflect the side from which the ligand comes, or a missed path."], "members": [{"member": "H", "note": "Its own record lists a doubt. It counts from a form of the surface 0.23 eV below the prepared one. The barrier counts from before a move of 2.7 Å to the path's start, whose own saddle wasn't located.", "r²SCAN+rVV10": 0.33, "rev-vdW-DF2": 0.33, "RPBE": 0.41}, {"member": "F", "note": "Its own record lists a doubt. Its saddle is very loose, or another motion's. It counts from a form of the surface 0.23 eV below the prepared one. The barrier's saddle is that of the approach across the terrace, with the new bond's atoms still 4.0 Å apart.", "r²SCAN+rVV10": 0.0, "rev-vdW-DF2": 0.03, "RPBE": 0.01}, {"member": "Cl", "note": "Another ligand's bond also changes on the way, so the path isn't that of this uptake alone."}, {"member": "Br", "note": "Its own record lists a doubt. It counts from a form of the surface 0.10 eV below the prepared one. The barrier's saddle is that of the approach across the terrace, with the new bond's atoms still 3.8 Å apart.", "r²SCAN+rVV10": 0.02, "rev-vdW-DF2": 0.02, "RPBE": 0.03}, {"member": "I", "note": "Its own record lists a doubt. The barrier's saddle is that of the approach across the terrace, with the new bond's atoms still 3.9 Å apart.", "r²SCAN+rVV10": 0.02, "rev-vdW-DF2": 0.03, "RPBE": 0.04}], "agreement": {"margin": 0.03, "all methods but RPBE": {"on_each_member's_sign": {"agree": 1, "disagree": 0, "too_close_to_tell": 3}, "on_each_pair's_order": {"agree": 3, "disagree": 0, "too_close_to_tell": 3}}, "all methods": {"on_each_member's_sign": {"agree": 1, "disagree": 0, "too_close_to_tell": 3}, "on_each_pair's_order": {"agree": 3, "disagree": 0, "too_close_to_tell": 3}}, "rev-vdW-DF2 against r²SCAN+rVV10": {"on_each_member's_sign": {"agree": 1, "disagree": 0, "too_close_to_tell": 3}, "on_each_pair's_order": {"agree": 3, "disagree": 0, "too_close_to_tell": 3}, "mean_difference": 0.01, "mean_absolute_difference_as_percent_of_the_mean_size": 10.8, "mean_absolute_difference_in_changes_between_members_as_percent_of_their_mean_size": 10.1}, "RPBE against r²SCAN+rVV10": {"on_each_member's_sign": {"agree": 1, "disagree": 0, "too_close_to_tell": 3}, "on_each_pair's_order": {"agree": 3, "disagree": 0, "too_close_to_tell": 3}, "mean_difference": 0.03, "mean_absolute_difference_as_percent_of_the_mean_size": 32.4, "mean_absolute_difference_in_changes_between_members_as_percent_of_their_mean_size": 22.2}}}, {"quantity": "the reaction energy of the ligand's uptake, to the lowest adsorbed product found, in eV", "methods_and_checks": ["Plane-wave PAW DFT on slabs in the DFT code, with no zero-point terms. A learned potential proposed the structures, r²SCAN+rVV10 converged them, and any other method is a single point on those. This sort of step hasn't been checked against measurements. In a related check of 14 measured bonds of H, O, Cl and I atoms to metals, r²SCAN+rVV10 overbound by a mean 12% (28% in the four with a halogen), where RPBE erred by 5%. RPBE has no dispersion term, so can put a state that dispersion binds, as it does a large adsorbed molecule, far too high. The methods' agreement is therefore also counted without it."], "members": [{"member": "H", "note": "Its own record lists a doubt. It counts from a form of the surface 0.23 eV below the prepared one.", "r²SCAN+rVV10": -0.48, "RPBE": -0.37}, {"member": "F", "note": "Its own record lists a doubt. It counts from a form of the surface 0.23 eV below the prepared one.", "r²SCAN+rVV10": -0.6, "rev-vdW-DF2": -0.47, "RPBE": -0.42}, {"member": "Cl", "note": "Its own record lists a doubt.", "r²SCAN+rVV10": -0.5, "rev-vdW-DF2": -0.43, "RPBE": -0.46}, {"member": "Br", "note": "Its own record lists a doubt. It counts from a form of the surface 0.10 eV below the prepared one.", "rev-vdW-DF2": -0.31, "RPBE": -0.28}, {"member": "I", "note": "Its own record lists a doubt.", "r²SCAN+rVV10": -0.3, "rev-vdW-DF2": -0.26, "RPBE": -0.21}]}, {"quantity": "the desorption energy of the lowest adsorbed product found, in eV", "methods_and_checks": ["Plane-wave PAW DFT on slabs in the DFT code, with no zero-point terms. A learned potential proposed the structures, r²SCAN+rVV10 converged them, and any other method is a single point on those. This sort of step hasn't been checked against measurements. In a related check of 14 measured bonds of H, O, Cl and I atoms to metals, r²SCAN+rVV10 overbound by a mean 12% (28% in the four with a halogen), where RPBE erred by 5%. RPBE has no dispersion term, so can put a state that dispersion binds, as it does a large adsorbed molecule, far too high. The methods' agreement is therefore also counted without it."], "members": [{"member": "H", "note": "Its own record lists a doubt.", "r²SCAN+rVV10": 2.47, "rev-vdW-DF2": 2.32, "RPBE": 1.96}, {"member": "F", "note": "Its own record lists a doubt.", "r²SCAN+rVV10": 2.32, "rev-vdW-DF2": 2.16, "RPBE": 1.73}, {"member": "Cl", "note": "Its own record lists a doubt.", "r²SCAN+rVV10": 2.19, "rev-vdW-DF2": 2.13, "RPBE": 1.44}, {"member": "Br", "note": "Its own record lists a doubt.", "r²SCAN+rVV10": 2.33, "rev-vdW-DF2": 2.27, "RPBE": 1.48}, {"member": "I", "note": "Its own record lists a doubt.", "r²SCAN+rVV10": 2.52, "rev-vdW-DF2": 2.46, "RPBE": 1.42}], "agreement": {"margin": 0.03, "all methods but RPBE": {"on_each_member's_sign": {"agree": 5, "disagree": 0}, "on_each_pair's_order": {"agree": 8, "disagree": 0, "too_close_to_tell": 2}}, "all methods": {"on_each_member's_sign": {"agree": 5, "disagree": 0}, "on_each_pair's_order": {"agree": 4, "disagree": 4, "too_close_to_tell": 2}}, "rev-vdW-DF2 against r²SCAN+rVV10": {"on_each_member's_sign": {"agree": 5, "disagree": 0}, "on_each_pair's_order": {"agree": 8, "disagree": 0, "too_close_to_tell": 2}, "mean_difference": -0.098, "mean_absolute_difference_as_percent_of_the_mean_size": 4.1, "mean_absolute_difference_in_changes_between_members_as_percent_of_their_mean_size": 35.8}, "RPBE against r²SCAN+rVV10": {"on_each_member's_sign": {"agree": 5, "disagree": 0}, "on_each_pair's_order": {"agree": 5, "disagree": 3, "too_close_to_tell": 2}, "mean_difference": -0.76, "mean_absolute_difference_as_percent_of_the_mean_size": 32.1, "mean_absolute_difference_in_changes_between_members_as_percent_of_their_mean_size": 177.8}}}, {"quantity": "the reaction energy, to the product in the gas, in eV", "methods_and_checks": ["Plane-wave PAW DFT on slabs in the DFT code, with no zero-point terms. A learned potential proposed the structures, r²SCAN+rVV10 converged them, and any other method is a single point on those. This sort of step hasn't been checked against measurements. In a related check of 14 measured bonds of H, O, Cl and I atoms to metals, r²SCAN+rVV10 overbound by a mean 12% (28% in the four with a halogen), where RPBE erred by 5%. RPBE has no dispersion term, so can put a state that dispersion binds, as it does a large adsorbed molecule, far too high. The methods' agreement is therefore also counted without it."], "members": [{"member": "H", "note": "Its own record lists a doubt. It counts from a form of the surface 0.23 eV below the prepared one.", "r²SCAN+rVV10": 1.99, "rev-vdW-DF2": 1.97, "RPBE": 1.59}, {"member": "F", "note": "Its own record lists a doubt. It counts from a form of the surface 0.23 eV below the prepared one.", "r²SCAN+rVV10": 1.72, "rev-vdW-DF2": 1.69, "RPBE": 1.32}, {"member": "Cl", "note": "Its own record lists a doubt.", "r²SCAN+rVV10": 1.69, "rev-vdW-DF2": 1.69, "RPBE": 0.99}, {"member": "Br", "note": "Its own record lists a doubt. It counts from a form of the surface 0.10 eV below the prepared one.", "r²SCAN+rVV10": 1.98, "rev-vdW-DF2": 1.96, "RPBE": 1.2}, {"member": "I", "note": "Its own record lists a doubt.", "r²SCAN+rVV10": 2.22, "rev-vdW-DF2": 2.2, "RPBE": 1.22}], "agreement": {"margin": 0.03, "all methods but RPBE": {"on_each_member's_sign": {"agree": 5, "disagree": 0}, "on_each_pair's_order": {"agree": 8, "disagree": 0, "too_close_to_tell": 2}}, "all methods": {"on_each_member's_sign": {"agree": 5, "disagree": 0}, "on_each_pair's_order": {"agree": 4, "disagree": 3, "too_close_to_tell": 3}}, "rev-vdW-DF2 against r²SCAN+rVV10": {"on_each_member's_sign": {"agree": 5, "disagree": 0}, "on_each_pair's_order": {"agree": 8, "disagree": 0, "too_close_to_tell": 2}, "mean_difference": -0.018, "mean_absolute_difference_as_percent_of_the_mean_size": 0.9, "mean_absolute_difference_in_changes_between_members_as_percent_of_their_mean_size": 4.5}, "RPBE against r²SCAN+rVV10": {"on_each_member's_sign": {"agree": 5, "disagree": 0}, "on_each_pair's_order": {"agree": 4, "disagree": 3, "too_close_to_tell": 3}, "mean_difference": -0.656, "mean_absolute_difference_as_percent_of_the_mean_size": 34.2, "mean_absolute_difference_in_changes_between_members_as_percent_of_their_mean_size": 118.8}}}]}